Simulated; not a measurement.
{"molecule": "Ag(Me-amd)", "what": "The cross section and rate for the ionisation of (N,N'-dimethylacetamidinato)silver by electrons, with its polarisability, in the gas", "formula": "C4H9AgN2", "ligands": {"Me-amd": "N,N'-dimethylacetamidinato"}, "about": "Each species is calculated as one molecule in vacuum, in its lowest form found. Molecules are chosen to fill series, and some have never been made.", "series": ["The ions of M(Me-amd), in the gas", "The ions of AgX, in the gas"], "method": {"structure": "The lowest form found of the neutral, a singlet, from starts that the learned potential OrbMol-v2 proposed. It was relaxed in ωB97X-D3(BJ), in PySCF.", "cross_section": "The binary-encounter-Bethe (BEB) model of Kim and Rudd (Phys. Rev. A 50, 3954), a formula with no fitted constant, on the binding and kinetic energies of Hartree–Fock orbitals from PySCF 2.15.1. Those are in def2-TZVP. The level with the largest share (100%) of the orbital that ωB97X-D3(BJ)'s ion lacks is moved to ωB97M-V's vertical ionisation energy, as is any that lies above that, and the others keep Hartree–Fock's energies, which are often too deep. The rates depend strongly on those levels, so they're rougher than the peak. It's the total over all the ions that a collision gives, but leaves out excitation followed by autoionisation. Orbitals of like energies are listed together. Atoms beyond Ne have that basis uncontracted, and SBKJC core potentials, after Huo and Kim (Chem. Phys. Lett. 319, 576). Ionisation from those cores is left out.", "on_G₀W₀'s_levels": "The same sum, on ωB97X-D3(BJ)'s orbitals in that basis, with their binding energies from PySCF's G₀W₀ (density-fitted, by analytic continuation), and with no level moved. Each estimates a band of the photoelectron spectrum, without spin–orbit coupling, though beyond about 20 eV a real band often breaks up into satellites. Levels that DFT puts deeper than 40 eV only keep DFT's energies, and are marked so. A level's make-up is Löwdin's, in the free atoms' orbitals.", "dipole_and_polarisability": "ωB97M-V without its VV10 term, in PySCF, with all electrons in x2c-TZVPPall and diffuse functions. The polarisability is the electronic part alone, from the dipole in small static fields."}, "checks_against_measurements": ["On 1 measured peak cross section of a transition metal's compound, BEB on Hartree–Fock's levels is off by 0.30 Å² (2.0%), but that is too few to judge. BEB on G₀W₀'s levels is off by 9.7%.", "The rates, and the cross sections away from the peak, aren't checked.", "On 23 measured first photoelectron bands of transition metals' compounds (mostly closed shells), G₀W₀ is off by a mean of 0.25 eV (2.6%) and at most 0.7 eV, which passes the limit of 5% that was set beforehand. Their deeper levels aren't checked.", "On 16 measured polarisabilities (of hydrides, halides, three metallocenes and OsO4), ωB97M-V is off by a mean of 0.31 Å³ (3.6%), which passes the limit of 6% that was set beforehand, as do its trends. It had no case like this one, so this counts as unchecked."], "vertical_ionisation_energy_eV": {"ωB97M-V": 6.78, "PBE0-D3(BJ)": 6.7, "r²SCAN-D4": 6.7, "B2GP-PLYP-D3(BJ)": 6.91, "CCSD(T)": 6.88}, "Hartree–Fock_orbitals_[binding_eV,kinetic_eV,electrons]": [[7.5, 44.9, 2, "moved to the ionisation energy"], [9.5, 60.0, 2], [10.0, 43.9, 2], [11.3, 40.5, 2], [13.4, 89.7, 2], [13.5, 43.1, 2], [13.8, 87.6, 6], [14.2, 34.2, 2], [14.5, 30.4, 4], [14.5, 71.1, 2], [15.0, 27.1, 2], [16.2, 26.6, 2], [16.8, 38.0, 2], [17.0, 32.9, 2], [18.3, 41.9, 2], [23.1, 41.3, 2], [25.1, 37.5, 2], [26.2, 38.4, 2], [30.2, 49.4, 2], [33.1, 48.6, 2], [74.1, 75.6, 6], [115.7, 50.5, 2], [305.7, 436.0, 8], [421.4, 601.9, 4]], "BEB_cross_section_Å²": {"8 eV": 0.322, "10 eV": 0.884, "12 eV": 1.8, "15 eV": 3.51, "20 eV": 7.75, "30 eV": 13.9, "50 eV": 19.1, "70 eV": 20.4, "100 eV": 20.1, "200 eV": 16.3, "500 eV": 9.82, "1000 eV": 6.02}, "its_peak": {"eV": 78, "Å²": 20.4}, "BEB_rate_coefficient_for_Maxwellian_electrons_m³_per_s": {"kT = 2 eV": {"value": 1.2e-15, "with_the_methods'_highest_and_lowest_ionisation_energies": [1.1e-15, 1.2e-15]}, "kT = 3 eV": {"value": 6.2e-15, "with_the_methods'_highest_and_lowest_ionisation_energies": [5.9e-15, 6.4e-15]}, "kT = 5 eV": {"value": 3.1e-14, "with_the_methods'_highest_and_lowest_ionisation_energies": [3.1e-14, 3.2e-14]}, "kT = 10 eV": {"value": 1.5e-13, "with_the_methods'_highest_and_lowest_ionisation_energies": [1.4e-13, 1.5e-13]}}, "on_G₀W₀'s_levels": {"G₀W₀_levels_[binding_eV,kinetic_eV,electrons,make-up]": [[7.0, 47.5, 2, "85% N 2p"], [8.5, 65.4, 2, "49% N 2p, 26% Ag 4d"], [9.2, 44.7, 2, "51% N 2p"], [10.4, 52.7, 2, "31% C 2p, 29% N 2p"], [11.6, 91.0, 4, "97% Ag 4d"], [11.8, 86.5, 2, "90% Ag 4d"], [12.0, 73.4, 2, "72% Ag 4d"], [12.3, 61.2, 2, "49% Ag 4d, 23% C 2p"], [13.1, 42.3, 4, "44% C 2p, 22% H 1s"], [13.7, 29.0, 4, "58% C 2p, 33% H 1s"], [14.1, 27.1, 2, "54% C 2p, 32% H 1s"], [15.0, 26.3, 2, "56% C 2p, 21% H 1s"], [15.4, 36.8, 2, "50% C 2p, 25% N 2p"], [15.6, 31.9, 2, "50% C 2p, 22% N 2p"], [16.4, 42.7, 2, "39% C 2p"], [20.5, 42.9, 2, "30% C 2s, 30% H 1s"], [22.2, 38.6, 2, "39% C 2s, 27% H 1s"], [23.0, 39.6, 2, "50% C 2s, 27% H 1s"], [25.7, 50.0, 2, "42% N 2s, 25% C 2p"], [28.0, 49.3, 2, "40% N 2s, 35% C 2s"], [64.6, 76.1, 6, "100% Ag 4p", "DFT's"], [102.3, 51.4, 2, "100% Ag 4s", "DFT's"], [279.7, 435.5, 8, "99% C 1s", "DFT's"], [390.6, 601.4, 4, "100% N 1s", "DFT's"]], "BEB_cross_section_Å²": {"8 eV": 0.236, "10 eV": 0.993, "12 eV": 2.09, "15 eV": 4.64, "20 eV": 9.68, "30 eV": 16.6, "50 eV": 22.2, "70 eV": 23.4, "100 eV": 22.8, "200 eV": 18.4, "500 eV": 11.0, "1000 eV": 6.72}, "its_peak": {"eV": 75, "Å²": 23.4}, "BEB_rate_coefficient_for_Maxwellian_electrons_m³_per_s": {"kT = 2 eV": 1.3e-15, "kT = 3 eV": 7.4e-15, "kT = 5 eV": 3.8e-14, "kT = 10 eV": 1.8e-13}, "agreement": "Its first level, at 6.99 eV, is 3% above ωB97M-V's vertical ionisation energy. Its peak is 14% above that on Hartree–Fock's levels, and its rate at kT = 3 eV is 19% above theirs."}, "in_ωB97M-V": {"dipole_moment_D": 1.63, "mean_polarisability_Å³": 14.2}, "atoms_in_ωB97X-D3(BJ)_Å": "Ag 0.000 0.000 0.000; C -0.152 -1.061 -3.385; N -0.471 -0.985 -1.977; C -1.413 -1.734 -1.422; C -2.240 -2.734 -2.202; N -1.612 -1.571 -0.118; C -2.613 -2.337 0.586; H -1.003 -0.792 -4.041; H 0.656 -0.348 -3.606; H 0.208 -2.060 -3.699; H -2.120 -3.740 -1.771; H -1.966 -2.774 -3.263; H -3.308 -2.478 -2.126; H -3.640 -2.167 0.205; H -2.431 -3.429 0.554; H -2.613 -2.043 1.646", "run_times": ["ωB97X-D3(BJ) relaxations of a neutral species, with its vibrations, and its single points in four functionals and with spin–orbit coupling, and its ions at that structure, its Hartree–Fock orbitals and its dipole in small fields, in PySCF (16 atoms): 888 s on 8 vCPUs (AMD EPYC).", "ωB97X-D3(BJ) single points of a neutral and its cation, with the neutral's Hartree–Fock orbitals and G0W0 levels, in PySCF (16 atoms): 105 s on 8 vCPUs (AMD EPYC)."]}